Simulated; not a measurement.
{"formula": "FeMoO4F", "space_group": "C2/c", "property": "magnetic ground state among collinear orders", "method": {"name": "r²SCAN+U (U = 2.5 eV on Fe and 2.7 eV on Mo)", "program": "dft", "known_error": "On oxides and halides with a U in our tests, it told rightly whether a magnet has a net moment or is an antiferromagnet in 158 of 184, missed measured ordered moments by 0.3 μB on average, and gave an order to 10 of 11 that really have none. Its competing phases and elements may have used any of our builds. Put on one zero, their energies agreed within 0.13 meV per atom in nine of ten, but about one magnetic run in fifty ended in another state."}, "notes": ["The moments are spins alone, and a site's is that within a sphere whose radius is about 0.4 of its atom's shortest bond.", "A label such as O1 counts that element's sites, in the structure's order.", "In our tests on oxides, the gap in r²SCAN with a U missed measured ones by 0.5 eV on average, and was about as often too wide as too narrow."], "caution": "Some of these results are doubtful; see the notes after them.", "values": {"magnetic_order": "antiferromagnetic", "kind_of_order_is_decided_in_this_method": true, "net_moment_μB_per_formula_unit": 0.0, "site_moments_μB": {"Fe": [4.03, -4.03], "O1": [0.05, -0.05], "O2": [0.06, -0.06]}, "list_of_orders": [{"order": "the ground state's order (spins opposed in all of the Fe–Fe pairs at 3.83 Å, none at 5.48 Å and all at 5.53 Å)", "energy_meV_per_magnetic_atom": -72}, {"order": "spins opposed in all of the Fe–Fe pairs at 3.83 Å, all at 5.48 Å and none at 5.53 Å", "energy_meV_per_magnetic_atom": -71}, {"order": "spins opposed in all of the Fe–Fe pairs at 3.83 Å, half at 5.48 Å and half at 5.53 Å", "energy_meV_per_magnetic_atom": -71}, {"order": "spins opposed in half of the Fe–Fe pairs at 3.83 Å, half at 5.48 Å and half at 5.53 Å", "energy_meV_per_magnetic_atom": -40}, {"order": "parallel spins", "energy_meV_per_magnetic_atom": 0}]}, "structure": {"cell": {"a": 7.897, "b": 7.713, "c": 7.639, "beta": 119.96}, "sites": [["Fe", "4a", 0, 0, 0], ["Mo", "4e", 0, 0.3851, 0.25], ["O", "8f", 0.0193, 0.2504, 0.4459], ["O", "8f", 0.2113, 0.4843, 0.8446], ["F", "4e", 0, 0.9419, 0.25]], "relaxed_in": "r²SCAN+U (U = 2.5 eV on Fe and 2.7 eV on Mo)", "starting_structure": "a calculated one from the Open Quantum Materials Database"}, "ground_state": {"method": "r²SCAN+U", "program": "dft", "energy_above_hull_meV_per_atom": 3}, "notes_on_the_results": {"notes": ["By their coarse meshes of k-points, the list's energies can be several meV off.", "The crystal's relaxation began in space group P-1 with 14 atoms in the primitive cell, and ended within 0.03 Å of the higher symmetry of space group C2/c.", "Spins are opposed in all of the Fe–Fe pairs at 3.82 Å and in none at 5.48 Å. The spins form alternating (1 0 −1) layers, 3.4 Å apart. The pairs that F bridges at over 140° are Fe–F–Fe at 3.82 Å (154°), all opposed.", "This is the lowest state found from ten collinear starts. The list's distances and energies, per Fe, are from rougher runs with fewer k-points, on the structure relaxed from parallel spins. With the two compared states relaxed and with the full k-points, this state lies 74 meV per Fe below parallel spins. The list leaves out further states, from −40 up."]}}